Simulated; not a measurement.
{"formula": "Y2Si2O7", "space_group": "C2/m", "property": "point defect", "of": {"defect": "Zr on Y's site"}, "method": {"name": "r²SCAN supercell at one k-point, searched from several starting structures in PBEsol, corrected for its size, and set against HSE06's band edges", "program": "VASP 6.6.1, with our DFT code for the band edges and the permittivity, and pydefect 0.10.1 for the correction", "known_error": "Twenty donors' levels were 0.15 eV from measured ones on average, but the seven deeper than 0.1 eV were 0.4 off and the worst 1.4; formation energies were 0.5 eV off for Schottky and Frenkel pairs, nearly all in halides, and a like calculation of neutral oxygen vacancies was 0.8 eV off."}, "notes": ["Charges from +1 to −3 were calculated, in a supercell of 66 atoms whose images lie 9.5 Å apart. There, at one mean-value k-point, away from Γ, VASP relaxed 18 defect structures with PBEsol, and then, with r²SCAN, the best at each charge that the defect held. A relaxation stops, often at its first step in the second functional, once it is predicted to gain under 4 meV more in the first or 8 meV in the second, and that gain is counted. One that runs out of steps may have up to 50 meV left. The size correction (after Kumagai and Oba) uses a static permittivity of 8.1 to 9.4 by axis.", "Each charge's spin was chosen in PBEsol, at a k-point that splits degenerate levels, so a higher one may be the true one. Only the nearest neighbours are listed, so longer bonds may be left out.", "The remaining notes are on the crystal's structure and ground state.", "The gap in r²SCAN is typically 20 to 30% too narrow, by our tests."], "caution": "Some of these results are doubtful; see the notes after them.", "values": {"stable_charges": null, "transition_levels": null, "formation_energy_with_fermi_level_at_valence_band_top_eV": null, "formation_energy_with_fermi_level_in_mid_gap_eV": null}, "structure": {"cell": {"a": 6.884, "b": 8.992, "c": 4.732, "beta": 101.8}, "sites": [["Y", "4g", 0, 0.3065, 0], ["Si", "4i", 0.2179, 0, 0.4128], ["O", "2c", 0, 0, 0.5], ["O", "4i", 0.3798, 0, 0.7144], ["O", "8j", 0.2357, 0.1489, 0.2224]], "relaxed_in": "r²SCAN", "starting_structure": "a measured one from the Crystallography Open Database"}, "ground_state": {"method": "r²SCAN", "program": "our DFT code", "energy_above_hull_meV_per_atom": 0, "magnetic_order": "none"}, "notes_on_the_results": {"notes": ["The band edges are HSE06's, by our DFT code, 6.6 eV apart. Aligned by the mean electrostatic potential, HSE06's valence-band top lies 0.82 eV below r²SCAN's, and its conduction-band bottom 0.33 eV above r²SCAN's, whose gap is 5.44 eV with the supercell's settings. Unless it is said below, a deep level stays put while those edges move, so its depth changes by that edge's shift.", "The defect's levels aren't settled, since at a charge of −3 the whole cell rearranged. Started from the same rearrangement, the perfect supercell gains nothing that matters in PBEsol, so the rearrangement is the defect's own, and reaches too far for this cell.", "The study goes on without counting those runs of the defect, so none of the numbers below is settled. As the Fermi level rises through the gap, the defect's charge goes from +1 to 0, then −1. (+1/0) lies 5.27 eV above the valence-band top and 1.32 eV below the conduction-band bottom. (0/−1) lies 6.58 eV above the valence-band top and 0.01 eV below the conduction-band bottom. A missing state could only deepen the donor level.", "At a charge of +1, it has 6 O at 2.11 to 2.16 Å, where Y had 6 O at 2.25 to 2.32 Å. At a charge of 0, with one unpaired electron and 91% of the atoms' spin on one Zr, it has 6 O at 2.18 to 2.26 Å, where Y had 6 O at 2.25 to 2.32 Å. At a charge of −1, with two unpaired electrons and 83% of the atoms' spin on one Zr, it has 6 O at 2.24 to 2.35 Å, where Y had 6 O at 2.25 to 2.32 Å.", "Formation energy, not settled: −0.42 eV with the Fermi level in mid-gap (−3.72 eV at the valence-band top and 1.54 eV at the conduction-band bottom), under the conditions of growth that favour the defect most, with chemical potentials, counted from the elements at 0 K, of −1.94 eV for Zr and −3.01 eV for Y, in equilibrium with solid ZrSi from the Materials Project and solid ZrSiO₄ from the Materials Project. Where the energy is below zero, the defect would form until it had moved the Fermi level.", "At a charge of 0 the defect can capture a hole from the valence-band top, which frees 5.27 eV. Its luminescence isn't settled, since its levels aren't, so these numbers are only for information. The atoms then move, by 1.7 amu^½ Å in mass-weighted distance, and give 1.15 eV to phonons, so the emission peaks at 4.12 eV. Of that relaxation, 0.44 eV is the correction for the cell's size, mostly for the ions' polarisation beyond it. The motion and its forces are only those within the cell. By the forces that set off that motion, the phonons' mean energy is 77 meV, and so the Huang–Rhys factor is 15. That makes the band 0.70 eV wide at half its height in the cold, and 0.74 eV at 300 K. The two states' parabolas cross 3.7 eV up, which is the classical barrier to capture without light. Any error in HSE06's gap passes into these energies.", "At a charge of −3 at least one starting structure didn't settle, or rearranged the whole cell, and is left out. Where Zr has a partly filled d or f shell, its levels are less sure, since r²SCAN misplaces such a shell. (0/−1) lies inside r²SCAN's own conduction band, and is in the gap only if it really stays put while that edge moves to HSE06's.", "These further numbers aren't settled. Another state at a charge of −3 isn't counted, since the whole cell rearranged. If it is counted, then by r²SCAN's own states, at +1, 0, −1, −2 and −3, the uncounted state at a charge of −3 misses being stable by 0.16 eV."]}, "run_times": {"this_property": ["Our DFT code, r²SCAN single point (11 atoms, 75 k-points): 4 s on 4 vCPUs (AMD EPYC).", "Our DFT code, HSE06 single point with band energies (11 atoms, 36 k-points, bands at 2 k-points): 18 s on 16 vCPUs (AMD EPYC).", "Our DFT code, r²SCAN single point with band energies (11 atoms, 150 k-points, bands at 4 k-points): 4 s on 4 vCPUs (AMD EPYC).", "Our DFT code, r²SCAN DFPT Γ-point phonons, permittivity and Born charges with their ground state (11 atoms, 75 k-points, 75-point k-mesh for the density and further k-points of its own for the field's response): 20 s on 16 vCPUs (AMD EPYC).", "pydefect, finite-size charge corrections, 23 runs: 2 to 3 s each on 4 vCPUs (AMD EPYC), summing to 58 s.", "Its runs, timed or not, include those on the perfect crystal, and any on an element, but not those behind its hull of competing phases."]}}